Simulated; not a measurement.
{"what": "The least recoil energy that knocks MoCl₂ off a surface, as in sputtering and in the ion step of plasma atomic layer etching", "surface": "bare Mo(110), then modified (added Cl: 4 in the cell, or 4.8 per nm²)", "kick": "It's given to the group MoCl₂, led by its Mo, with ligands that it shared with its neighbours, along the outward normal. All its atoms get the same velocity, whereas a real collision usually hits one. Of a recoil of the Mo alone, only 58% would be the motion of the group as a whole, so its threshold could be quite different.", "series": "Other records change the material, its ending, the modifier, its coverage, the kicked atoms or the angle.", "method": "Born–Oppenheimer molecular dynamics in plane-wave PAW DFT, with r²SCAN in VASP, a cutoff of 400 eV and no dipole correction. It has a shifted 2×2 mesh, Gaussian smearing of 0.2 eV, whose free energy it follows, and the PAW files Cl and Mo.", "search": "The kicked atoms are given one common velocity, and the rest start still, at 0 K. Velocity Verlet moves them on VASP's forces, with no thermostat and a time step that keeps each move under about 0.1 Å. As bonds stretch, the electrons are solved again from spin-polarised starts, and a lower state is taken. A trial near the threshold then goes back to about where that state became the lower. The energy that it still gains is added to the outward motion of the kicked atoms and their ligands. A trial ends once the leading atom has turned back, or has come clear, with whatever it carries, by 2.5 Å more than the covalent radii's sum and at least 4 Å, or by 0.8 Å less once it's over the whole slab and pulled by under 0.2 eV/Å. One that does neither in 1.6 ps or 700 steps, or that nears the slab's next image, counts as not leaving. One that is clear counts as leaving if it has energy to spare. That is its kinetic energy along the normal, less the binding that remains and the numerical drift of the total energy, of which a hot molecule, or one with atoms that weren't kicked, is charged only its rise's share. The binding comes from the slab and the fragment calculated apart, each neutral and as it stands. Kicks are tried until one that takes it off and one that doesn't lie within 6%. That assumes that a stronger kick never does less, which can fail where the atom runs into others or can take them with it. Where that seemed likely, a weaker kick was tried too.", "limits": "This is one site and one direction, and counts only the first flight. What leaves is taken to be neutral, and the electrons stay in their lowest state that was found. Their total spin is free to change, which a real flight may be too quick for, and would then cost more. There are no vibrations, which would spread the threshold, and no spin–orbit coupling, which would lower it for a heavy open-shell atom. It isn't the ion energy at which sputtering begins, since an ion passes on only part of its energy, and that has to be turned outwards.", "check_against_measurements": "Three thresholds in r²SCAN were checked against electron-beam damage. A threshold's largest part is the energy to free an atom, which was checked by 24 elements' cohesive energies, without zero-point or spin–orbit terms. In r²SCAN those are a mean of 0.36 eV (6%) off, and the differences between elements 0.51 eV (25%), of which 94% have the right sign. The three thresholds meet the marks that were set beforehand, but those differences miss theirs, of 20%, so a comparison between elemental solids is rough. Mo's own cohesive energy is 5.70 eV, 16.5% under the measured one (Kittel, 2005). Its bonds to other elements weren't checked.", "slab": "Mo₆₀Cl₄, over 84 Å². The slab was cut from the bulk crystal, with 5 atomic layers. The lowest 2 are held at the bulk's places. The modified layer is the lowest, in r²SCAN+rVV10 in our DFT code, of those that learned potentials proposed after 8,439 trial structures. A plasma leaves a layer that is less ordered, and often thicker. Its lattice is r²SCAN+rVV10's, from our DFT code. Its free atoms were relaxed in r²SCAN in VASP, to a largest force of 0.02 eV/Å.", "threshold_in_r²SCAN": {"eV": 9.6, "between_eV": [9.37, 9.885], "found": "where the spare energy vanishes, by interpolation", "the_Mo_leaves_just_above_it_as": "MoCl₂", "ratio_to_the_frozen_removal_energy": 0.94}, "the_kicked_atoms": {"about": "In r²SCAN, before the kick. Bonds are judged by distance, up to 1.25 times the covalent radii's sum, but none is counted between a compound's cations, and only one for an H on a non-metal. Bader's charges scatter by about 0.1 e between like atoms.", "kicked_mass_Da": 166.9, "depth_of_the_Mo_under_the_highest_atom_Å": 1.82, "bonds_to_the_rest_Å": {"Mo–Mo": [2.6, 2.62, 2.75, 2.76, 2.92, 2.94, 3.07, 3.13, 3.13, 3.23], "Cl–Mo": [2.5, 2.5, 2.54, 2.55]}, "bonds_within_the_group_Å": {"Mo–Cl": [2.63, 2.64]}, "Bader_charges_e": {"the_kicked_Mo": 0.25, "the_whole_group": -0.95, "mean_of_the_atoms_that_hold_it": {"Mo": 0.11}}}, "frozen_removal_energy": {"about": "The energy to take the kicked atoms far away with every atom frozen, theirs and the slab's, as single points on the r²SCAN structure. The slab and the free atoms are each neutral, and each the lowest that a few starting spins led to. The other methods start from r²SCAN's electronic states, and only rVV10 has long-range dispersion. Nothing relaxes, so it's more than a desorption energy.", "eV": {"r²SCAN": 10.2, "r²SCAN+rVV10": 10.91, "PBEsol": 11.65, "RPBE": 8.81}, "the_methods": "agree that it costs energy", "spread_eV": 2.85, "spread_%_of_r²SCAN's": 27.9, "moments_in_r²SCAN_μB": {"free MoCl₂": 4, "the slab that is left": 0.0}}, "trials_in_r²SCAN": [{"kick_eV": 9.37, "outcome": "MoCl₂ comes clear, but would fall back", "after_fs": 443, "steps_calculated": 110, "highest_rise_of_the_group's_centre_Å": 3.79, "kinetic_energy_along_the_normal_eV": 0.0, "binding_that_remains_eV": 0.16, "spare_eV": -0.18, "gained_by_changes_of_spin_state_eV": 0.03, "drift_of_the_total_energy_%_of_the_kick": 0.2}, {"kick_eV": 9.885, "outcome": "MoCl₂ leaves", "after_fs": 283, "steps_calculated": 76, "highest_rise_of_the_group's_centre_Å": 4.13, "kinetic_energy_along_the_normal_eV": 0.38, "binding_that_remains_eV": 0.14, "spare_eV": 0.21, "gained_by_changes_of_spin_state_eV": 0.01, "drift_of_the_total_energy_%_of_the_kick": 0.2}, {"kick_eV": 14.58, "outcome": "MoCl₂ leaves", "after_fs": 149, "steps_calculated": 58, "highest_rise_of_the_group's_centre_Å": 4.4, "kinetic_energy_along_the_normal_eV": 5.1, "binding_that_remains_eV": 0.12, "spare_eV": 4.94, "gained_by_changes_of_spin_state_eV": 0.02, "drift_of_the_total_energy_%_of_the_kick": 0.3}], "the_slowest_flight_that_left": {"about": "In r²SCAN, after the kick of 9.885 eV. The rise, the kinetic energy and the pull are along the normal, for the centre of mass of the kicked atoms with any ligands that hung on them, less any that have broken away. Their moment is that within the PAW spheres, which hold only part of it.", "columns": ["fs", "rise_Å", "kinetic_energy_eV", "the_cell's_potential_energy_eV", "pull_back_eV_per_Å", "moment_μB"], "rows": [[16.05, 0.53, 8.3, 1.56, 4.58, 0.0], [33.48, 1.02, 5.97, 3.65, 4.33, 1.65], [55.82, 1.56, 4.14, 5.11, 2.77, 2.76], [77.63, 2.0, 3.04, 6.33, 2.22, 2.68], [108.65, 2.52, 1.95, 7.26, 1.99, 3.06], [148.84, 3.04, 1.06, 8.13, 1.34, 3.22], [197.96, 3.51, 0.61, 8.45, 0.64, 3.28], [264.94, 4.01, 0.4, 8.73, 0.23, 3.27]], "hardest_pull_eV_per_Å": 4.85, "at_a_rise_of_Å": 0.86, "as_MoCl₂_comes_clear": {"angle_from_the_normal_deg": 13, "kinetic_energy_of_its_sideways_motion_eV": 0.02, "kinetic_energy_of_its_rotation_and_vibration_eV": 0.3, "kinetic_energy_of_the_slab_eV": 0.62, "largest_move_of_an_atom_of_the_slab_Å": 0.2}}, "tests_of_the_method": {"The frozen removal energy in r²SCAN on a shifted 4×4 mesh": {"eV": 10.25, "difference_eV": 0.06, "difference_%": 0.5}, "The frozen removal energy in r²SCAN with harder or semicore PAW files at 600 eV": {"eV": 10.04, "difference_eV": -0.16, "difference_%": -1.5}}, "structure": {"about": "In Å, with atoms counted from 0.", "cell": [[10.428, 0.0, 0.0], [-3.792, 8.044, 0.0], [0.0, 0.0, 24.8]], "symbols": ["Mo", "Mo", "Mo", "Mo", "Mo", "Mo", "Mo", "Mo", "Mo", "Mo", "Mo", "Mo", "Mo", "Mo", "Mo", "Mo", "Mo", "Mo", "Mo", "Mo", "Mo", "Mo", "Mo", "Mo", "Mo", "Mo", "Mo", "Mo", "Mo", "Mo", "Mo", "Mo", "Mo", "Mo", "Mo", "Mo", "Mo", "Mo", "Mo", "Mo", "Mo", "Mo", "Mo", "Mo", "Mo", "Mo", "Mo", "Mo", "Mo", "Mo", "Mo", "Mo", "Mo", "Mo", "Mo", "Mo", "Mo", "Mo", "Mo", "Mo", "Cl", "Cl", "Cl", "Cl"], "positions": [[-0.474, 4.692, 2.0], [0.0, 7.373, 2.0], [1.422, 0.67, 2.0], [1.896, 3.352, 2.0], [2.37, 6.033, 2.0], [4.266, 2.011, 2.0], [4.74, 4.692, 2.0], [5.214, 7.373, 2.0], [6.636, 0.67, 2.0], [7.11, 3.352, 2.0], [-2.844, 6.033, 2.0], [-0.948, 2.011, 2.0], [0.948, 5.362, 4.223], [5.214, 0.0, 4.223], [2.844, 1.341, 4.223], [3.318, 4.022, 4.223], [3.792, 6.703, 4.223], [5.688, 2.681, 4.223], [6.162, 5.362, 4.223], [0.0, 0.0, 4.223], [8.058, 1.341, 4.223], [-1.896, 4.022, 4.223], [-1.422, 6.703, 4.223], [0.474, 2.681, 4.223], [2.374, 6.029, 6.446], [6.635, 0.664, 6.447], [4.264, 2.013, 6.443], [4.74, 4.688, 6.448], [5.216, 7.375, 6.446], [7.114, 3.347, 6.445], [-2.848, 6.038, 6.455], [1.425, 0.67, 6.449], [-0.946, 2.01, 6.448], [-0.476, 4.697, 6.45], [-0.003, 7.376, 6.45], [1.892, 3.347, 6.452], [3.771, 6.687, 8.673], [8.053, 1.34, 8.686], [5.715, 2.687, 8.671], [6.18, 5.356, 8.667], [-0.012, 0.008, 8.701], [-1.884, 4.015, 8.684], [-1.441, 6.736, 8.718], [2.85, 1.354, 8.697], [0.483, 2.666, 8.662], [0.947, 5.355, 8.686], [5.201, -0.017, 8.666], [3.323, 4.028, 8.689], [5.245, 7.349, 10.766], [-0.937, 2.057, 10.836], [7.028, 3.428, 10.856], [-2.823, 5.954, 10.823], [1.346, 0.808, 10.949], [-0.486, 4.725, 10.792], [0.052, 7.307, 10.836], [4.25, 1.96, 10.774], [1.875, 3.37, 10.81], [2.346, 6.146, 10.86], [6.717, 0.617, 10.817], [4.751, 4.596, 10.83], [7.73, 1.976, 12.766], [-0.535, 8.779, 12.772], [3.041, 4.684, 12.761], [6.832, 7.333, 12.765]], "held_atoms": [0, 1, 2, 3, 4, 5, 6, 7, 8, 9, 10, 11, 12, 13, 14, 15, 16, 17, 18, 19, 20, 21, 22, 23], "kicked_atoms": [52, 61, 63], "direction_of_the_kick": [0, 0, 1], "moves_of_over_0.2_Å_by_the_end_of_the_trial_at_9.885_eV": {"Mo 52": [0.44, -1.1, 4.64], "Cl 61": [-0.22, 0.75, 3.34], "Cl 63": [-0.5, 0.74, 3.55]}}, "run_times": ["r²SCAN relaxation in VASP (64 atoms): 1,198 s on 32 vCPUs (Intel Xeon).", "single point in VASP (r²SCAN), 9 runs (61 to 64 atoms): 165 to 930 s each on 32 vCPUs (AMD EPYC, Intel Xeon).", "single points of a free atom or molecule in VASP, in several spin states (r²SCAN), 5 runs (3 atoms): 277 to 419 s each on 16 vCPUs (AMD EPYC, Intel Xeon).", "a leg of a r²SCAN trajectory in VASP, 9 runs (64 atoms): 1,843 to 5,739 s each on 32 vCPUs (AMD EPYC, Intel Xeon).", "single points in VASP (r²SCAN, r²SCAN+rVV10, PBEsol, RPBE), 2 runs (61 to 64 atoms): 333 to 523 s each on 32 vCPUs (AMD EPYC, Intel Xeon).", "single points of a free atom or molecule in VASP, in several spin states (r²SCAN, r²SCAN+rVV10, PBEsol, RPBE) (3 atoms): 244 s on 16 vCPUs (AMD EPYC).", "r²SCAN single point in VASP, with Bader's charges by critic2 (64 atoms): 226 s on 32 vCPUs (AMD EPYC)."]}